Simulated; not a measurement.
{"formula": "NbVPd2", "space_group": "P4/mmm", "property": "Bader charges", "method": {"name": "r²SCAN, with Bader's analysis of the density", "program": "our DFT code", "known_error": "In our tests on over 100 crystals, our DFT code's and VASP's mean charges of an element differed by 0.01 e in the median, and by about 0.3 e at most, in perchlorates, where our DFT code's match a calculation with all the electrons."}, "notes": ["A Bader charge is not an oxidation state: in a salt it's usually smaller, and in an alloy it also counts how the atoms share the space.", "Our own script averages the atoms' charges, and gives any maximum of the density on a bond between two like atoms of a non-metal or metalloid to those atoms.", "Electrons between the atoms, as in an electride, count as an atom's unless the density has a maximum there.", "The remaining notes are on the crystal's structure and ground state.", "r²SCAN can give a metal moments that are too large, or that the real one lacks, and can choose the wrong order."], "structure": {"cell": {"a": 3.884, "c": 4.022}, "sites": [["Nb", "1a", 0, 0, 0], ["V", "1c", 0.5, 0.5, 0], ["Pd", "2e", 0, 0.5, 0.5]], "relaxed_in": "r²SCAN", "starting_structure": "a calculated one from the Alexandria database"}, "values": {"mean_charges_e": {"Nb": 0.96, "V": 0.86, "Pd": -0.91}, "mean_basin_volumes_Å3": {"Nb": 14.3, "V": 11.1, "Pd": 17.6}}, "ground_state": {"method": "r²SCAN", "program": "our DFT code", "energy_above_hull_meV_per_atom": 96, "magnetic_order": "antiferromagnetic"}, "run_times": {"this_property": ["Our DFT code, r²SCAN single point with Bader charges (8 atoms, 12×12×12 k-mesh, spin-polarised): 73 s on 16 vCPUs (Intel Xeon)."]}}